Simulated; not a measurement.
{"formula": "Na2TlBiSe4", "space_group": "P2/m", "property": "relaxed structure and formation energy", "method": {"name": "r²SCAN+rVV10", "program": "dft"}, "notes": ["A learned potential took the relaxation's first steps, and DFT finished it. No distortion of lower symmetry was looked for, except any that an order of spins or orbitals brings, so the crystal may be unstable against one.", "The values with spin–orbit coupling rest on a further run, with no atom moved. All the others leave it out. In our tests on four compounds of Pb, formation energies lay 0.12 eV per atom below measured enthalpies on average without the coupling, and 0.03 below with it.", "The hull is built from a list of measured and predicted phases of these elements, in the same method. Most of those were relaxed by a learned potential and then loosely by DFT, which in a few left the potential's cell as it was.", "Without spin–orbit coupling, which lowers free atoms of Tl, Pb, Bi and Po, the cohesive energy is too high.", "A label such as Na1 counts that element's sites, in the structure's order.", "The formation energy is relative to bcc Na, hcp Tl, rhombohedral Bi and trigonal Se.", "Our list of phases has no other structure of this formula, so none was compared.", "Without spin–orbit coupling, the gap in r²SCAN+rVV10 of a compound of Pb, Bi or Po can be far wider than the real one, as it is in PbTe and Bi₂Te₃."], "caution": "Some of these results are doubtful; see the notes after them.", "structure": {"cell": {"a": 7.125, "b": 4.125, "c": 7.387, "beta": 108.91}, "sites": [["Na", "1a", 0, 0, 0], ["Na", "1e", 0.5, 0.5, 0], ["Tl", "1f", 0, 0.5, 0.5], ["Bi", "1g", 0.5, 0, 0.5], ["Se", "2m", 0.2365, 0, 0.7334], ["Se", "2n", 0.2488, 0.5, 0.258]], "relaxed_in": "r²SCAN+rVV10", "before_relaxation": {"source": "a calculated one from the Alexandria database", "space_group": "P2/m", "cell": {"a": 7.238, "b": 4.185, "c": 7.524, "beta": 108.88}, "sites": [["Na", "1a", 0, 0, 0], ["Na", "1e", 0.5, 0.5, 0], ["Tl", "1f", 0, 0.5, 0.5], ["Bi", "1g", 0.5, 0, 0.5], ["Se", "2m", 0.2366, 0, 0.7302], ["Se", "2n", 0.2524, 0.5, 0.2602]]}}, "values": {"formation_energy_eV_per_atom": -0.753, "energy_above_hull_meV_per_atom": 19, "cohesive_energy_eV_per_atom": 3.0, "band_gap_eV": 0.12, "gap_is_direct": false, "least_direct_gap_eV": 0.56, "density_g_per_cm3": 6.27, "volume_Å3_per_atom": 25.67, "magnetic_order": "none", "formation_energy_with_spin_orbit_eV_per_atom": -0.707, "band_gap_with_spin_orbit_eV": 0.11, "least_direct_gap_with_spin_orbit_eV": 0.5, "dimensions_of_bonding": 3, "is_polar": false, "nearest_neighbours_Å": {"Tl–Se": 2.86, "Bi–Se": 2.93, "Na–Se": 2.97}, "neighbours": {"Na1": "6 Se (4 at 2.97 and 2 at 2.98 Å) [NaSe₆ octahedron, angles 86 to 94°]", "Na2": "6 Se (2 at 3.01 and 4 at 3.04 Å) [NaSe₆ octahedron, angles 85 to 95°]", "Tl": "6 Se (4 at 2.86 and 2 at 2.90 Å) [TlSe₆ octahedron]", "Bi": "6 Se at 2.93 Å [BiSe₆ octahedron]", "Se1": "2 Tl at 2.86 Å, 1 Bi at 2.93 Å and 3 Na (1 at 2.98 and 2 at 3.04 Å)", "Se2": "1 Tl at 2.90 Å, 2 Bi at 2.93 Å and 3 Na (2 at 2.97 and 1 at 3.01 Å)"}, "lowest_mixture_of_other_formulas": [{"formula": "NaBiSe2", "space_group": "R-3m", "share_of_atoms": 0.5, "formation_energy_eV_per_atom": -0.859, "structure_is_from": "the Materials Project"}, {"formula": "Na7Tl3Se8", "space_group": "P-1", "share_of_atoms": 0.204, "formation_energy_eV_per_atom": -0.897, "structure_is_by_analogy": true}, {"formula": "TlSe", "space_group": "I4/mcm", "share_of_atoms": 0.182, "formation_energy_eV_per_atom": -0.371, "structure_is_from": "the Materials Project"}, {"formula": "Na2Se3", "space_group": "Pnma", "share_of_atoms": 0.114, "formation_energy_eV_per_atom": -0.809, "structure_is_by_analogy": true}], "energy_above_that_mixture_meV_per_atom": 19}, "notes_on_the_results": {"notes": ["With a gap as narrow as this crystal's, r²SCAN+rVV10 can put the wrong valley lowest, as it does in Ge.", "Through its 6 Se, Na1 shares edges with 6 Na, 4 Tl and 2 Bi, and corners with 6 Bi. Through its 6 Se, Na2 shares edges with 6 Na, 2 Tl and 4 Bi, and corners with 6 Tl. Through its 6 Se, Tl shares edges with 6 Na, 2 Tl and 4 Bi, and corners with 6 Na. Through its 6 Se, Bi shares edges with 6 Na, 4 Tl and 2 Bi, and corners with 6 Na.", "No moments survive from a start with parallel spins.", "The band gap is indirect, from a point near k = (0.5, 0.16, 0) to the zone-boundary point k = (0.5, 0.5, −0.5). The least direct gap lies at Γ. Here k is in the reciprocal axes of the conventional cell.", "Spin–orbit coupling changes the gap by at most a third, and on average narrows the direct gaps by under a third of the least one, so the bands are taken not to be inverted by it."], "on_the_method": {"known_error": "On compounds with a large volume per atom in our tests, it missed measured formation enthalpies by 0.06 eV per atom and volumes by 1.7% on average. Its competing phases and elements may have used any of our builds. Put on one zero, their energies agreed within 0.13 meV per atom in nine of ten, but about one magnetic run in fifty ended in another state."}}, "run_times": {"relaxation_and_ground_state": ["The learned potential PET-MAD, first guess at the structure, which DFT may not use (8 atoms): 11 s on 4 vCPUs (AMD EPYC).", "r²SCAN+rVV10 single point, 5 runs (8 atoms): from 10 s (54 k-points) to 26 s (200 k-points) on 4 vCPUs (Intel Xeon), summing to 78 s.", "r²SCAN+rVV10 relaxation (8 atoms, 100 k-points, 6 steps): 11 s on 16 vCPUs (Intel Xeon).", "r²SCAN+rVV10 single point with band energies, 2 runs (8 atoms, 120 k-points): 10 s (bands at 55 k-points) and 18 s (bands at 193 k-points) on 16 vCPUs (Intel Xeon).", "r²SCAN+rVV10 single point with band energies (8 atoms, 120 k-points, bands at 15 k-points): 19 s on 4 vCPUs (Intel Xeon).", "r²SCAN+rVV10+SOC single point with band energies, 2 runs (8 atoms, 54 k-points): 13 s (bands at 13 k-points) and 18 s (with a search for the band edges over many further k-points) on 16 vCPUs (Intel Xeon).", "Together these used 26 vCPU-minutes."]}}